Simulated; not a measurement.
{"film": "amorphous Ta₂O₅", "guest": "Ru", "method": "Plane-wave PAW DFT in our DFT code, at Γ, in fixed periodic cells with one added atom of the guest. Many starts were proposed by a learned potential, and r²SCAN found every structure here, with a cutoff of 330 eV, coarse grids and a held total spin. Energies are single points at those structures, with a free spin and the program's search for lower electronic states, in r²SCAN, r²SCAN+rVV10 and PBEsol at 570 eV, and in HSE06 and DD-PBE0 at 510 eV. (The cutoffs are smooth, and the program's warnings quote their upper ends, 10% higher.) Another method may prefer another site, spin or path than r²SCAN's. DD-PBE0 is PBE0 with 1/ε∞ of exact exchange, here 0.23. A full shell with a wide gap was tested for a magnetic state only in r²SCAN. There is no spin–orbit coupling, and no thermal or zero-point term. A cell's highest filled and lowest empty Kohn–Sham levels are given where they lie at the guest, shifted for its images, which can put them outside the gap.", "cells": "The film is modelled by 6 periodic cells, with no surface, which were chosen from 8 for a low energy and a wide gap. First the learned potential PET-MAD-S 1.6 quenched them from the melt at a median rate of about 70 K/ps, with springs to keep hot anions from pairing. r²SCAN, in an earlier build of our DFT code, then aged each by keeping whichever of over 100 local disturbances lowered it, and r²SCAN+rVV10 relaxed it to zero stress. This record uses 3 of them.", "check_against_measurements": "We found no measured energy of solution or charge level to check these against. Ten ions' bonds in silica, two silicate glasses and As₂Se₃ were a mean of 3.7% from those in X-ray absorption, and mostly too long, which missed our mark of 3%. The measured ions have compensating charges nearby, which these lack, and six are in a glass of another composition.", "known_errors": "Cells scatter by a median 0.14 eV, and in 10 trials another seed's first search moved the stablest energy by a mean of 0.15 eV (each about 6% of a typical one), and at worst by 0.65 eV. In cells four times as large, 9 energies at charge +1 moved by a mean of 0.02 eV (about 1%), 16 at +2 by 0.10 eV (2%), and 10 at higher charges by 0.25 eV (5%), and at worst by 0.53 eV. About a tenth of charged sites have a potential that is centred away from the guest, and can be further off. VASP's r²SCAN, at the same structures, differed from 21 energies of solution by a mean of 0.04 eV (1.5%). A search twice as hard found a site over 0.1 eV lower for 16 of 81 charges, and ended that much higher for 3. Real films have rarer and deeper sites, and other defects, than a few small cells do, and their density may differ.", "film_alone": {"atoms_in_a_cell": {"O": 75, "Ta": 30}, "density_g_per_cm3": 7.82, "r²SCAN_permittivity_at_Γ_as_a_median_of_three_cells": {"static": 22.33, "optical": 4.35}, "gap_at_Γ_eV": {"r²SCAN": 3.74, "r²SCAN+rVV10": 3.73, "PBEsol": 3.27, "HSE06": 4.81, "DD-PBE0": 5.39}}, "definitions": "An energy of solution is that of moving one atom from its own crystal (hcp Ru, relaxed in each semilocal method on a dense mesh), or from the vacuum, to the lowest site found in a cell. Any electrons go to or from the middle of that method's gap. A real contact sets another Fermi level, and each eV higher adds the charge × 1 eV, so a negative energy needn't mean that the metal dissolves. A charge is the whole cell's, and needn't be the guest's oxidation state. Its images are corrected by Kumagai and Oba's scheme. Charges from −1 to +4 were tried. A learned potential relaxed over 100 starts in a cell, in its voids and its bonds, and at each charge r²SCAN relaxed the lowest few and some others. In cell 1 r²SCAN also started from low sites found there for Au, Sn and Pd. In cell 2 r²SCAN also started from low sites found there for Sn, Au and Pd. In cell 3 r²SCAN also started from low sites found there for W and Sc. The guest replaces no atom, so a slow reaction with the film could end lower. A charge has values only if r²SCAN leaves no loose electron, hole or spin in the film in at least half of the cells, though the film's own bonds may take up or give a pair of electrons. A level under 0 or over the gap lies in a band. Two of the film's atoms count as bonded up to 0.33 Å over their covalent radii's sum, unless both are Si, Ge, B or P and they share two or more N, O or C neighbours. A bond is listed as broken or made only if their distance also changes by over 0.5 Å, and a metal's contacts with metals, Si or Ge aren't listed.", "stablest_charge_at_mid-gap": {"r²SCAN": "+3", "r²SCAN+rVV10": "+3", "PBEsol": "+3", "HSE06": "+3", "DD-PBE0": "+3"}, "its_mean_energy_of_solution_eV": {"from_its_crystal": {"r²SCAN": 0.98, "r²SCAN+rVV10": 0.9, "PBEsol": 1.42}, "from_the_free_atom": {"r²SCAN": -5.29, "r²SCAN+rVV10": -5.77, "PBEsol": -6.35, "HSE06": -5.18, "DD-PBE0": -5.19}}, "references'_moments_μB": {"the_free_atom": 4.0}, "mean_charge_levels_over_the_valence_edge_eV": {"r²SCAN": {"+4/+3": 1.44, "+3/+2": 2.01, "+2/+1": 2.51, "+1/0": 2.61, "0/−1": 3.54}, "r²SCAN+rVV10": {"+4/+3": 1.44, "+3/+2": 2.01, "+2/+1": 2.48, "+1/0": 2.6, "0/−1": 3.55}, "PBEsol": {"+4/+3": 1.17, "+3/+2": 1.65, "+2/0": 2.16, "0/−1": 3.55}, "HSE06": {"+4/+3": 1.97, "+3/+2": 2.68, "+2/+1": 3.38, "+1/0": 3.43, "0/−1": 4.36}, "DD-PBE0": {"+4/+3": 2.26, "+3/+2": 2.96, "+2/+1": 3.64, "+1/0": 3.7, "0/−1": 4.63}}, "methods_agree_on": {"the_stablest_charge": true, "the_sign_from_its_crystal": true, "the_sign_from_the_free_atom": true}, "by_charge": {"−1": {"mean_from_its_crystal_eV": {"r²SCAN": 4.17, "r²SCAN+rVV10": 4.06, "PBEsol": 4.38}, "mean_from_the_free_atom_eV": {"r²SCAN": -2.11, "r²SCAN+rVV10": -2.61, "PBEsol": -3.39, "HSE06": -0.96, "DD-PBE0": -1.04}, "r²SCAN_lowest_sites": {"cell 1": {"from_its_crystal_eV": 3.97, "charge_correction_in_that_eV": 0.02, "film's_bonds_changed": {"broken": {"Ta–O": 4}, "made": {"Ta–O": 7}}, "neighbours_Å": "O 2.04, O 2.07, Ta 2.41, O 2.48, Ta 2.62", "guest's_Bader_charge_e": 0.3, "cell's_moment_μB": 1.0, "guest's_Hirshfeld_moment_μB": 0.96, "highest_filled_level": {"over_the_film's_valence_edge_eV": 2.17, "share_on_the_guest": 0.64}, "atoms_within_3.6_Å_of_the_guest_xyz": "O -1.68 -0.88 -0.74; O 1.34 1.17 1.05; Ta -0.47 2.31 0.52; O 1.96 -0.73 -1.34; Ta -1.33 0.54 -2.20; O -1.36 1.49 2.11; O -0.53 2.34 -1.66; O 0.08 -0.37 -3.38; Ta -2.79 -2.23 0.02"}, "cell 2": {"from_its_crystal_eV": 4.35, "charge_correction_in_that_eV": 0.06, "film's_bonds_changed": {"broken": {"Ta–O": 1}, "made": {"Ta–O": 1}}, "neighbours_Å": "O 2.12, O 2.14, Ta 2.37, O 2.37, O 2.49, Ta 2.63", "guest's_Bader_charge_e": 0.28, "cell's_moment_μB": 1.0, "guest's_Hirshfeld_moment_μB": 0.92, "highest_filled_level": {"over_the_film's_valence_edge_eV": 2.5, "share_on_the_guest": 0.66}}, "cell 3": {"from_its_crystal_eV": 4.18, "charge_correction_in_that_eV": 0.03, "film's_bonds_changed": {"made": {"Ta–O": 1}}, "neighbours_Å": "O 2.07, O 2.10, Ta 2.48", "guest's_Bader_charge_e": 0.16, "cell's_moment_μB": 1.0, "guest's_Hirshfeld_moment_μB": 1.01, "highest_filled_level": {"over_the_film's_valence_edge_eV": 2.03, "share_on_the_guest": 0.72}, "lowest_empty_level": {"over_the_film's_valence_edge_eV": 3.71, "share_on_the_guest": 0.7}, "atoms_within_3.6_Å_of_the_guest_xyz": "O -1.06 -1.21 1.31; O 0.83 1.25 -1.47; Ta -0.46 -0.06 -2.43; Ta -2.45 -1.10 -0.04; O 0.76 0.19 2.63; O 2.66 0.73 0.44; Ta 2.51 0.12 -1.50; O 2.32 -1.68 -0.59; O -1.86 -1.47 -1.93; O -3.20 0.55 -0.41; O -0.83 3.13 -0.66; Ta 2.25 1.45 2.08; O 1.39 -0.53 -3.12; O -1.25 1.54 -2.85; O -2.03 1.45 2.49; Ta -0.19 -1.77 3.05; O 0.64 2.62 2.34; O 1.26 -2.62 2.08"}}}, "0": {"mean_from_its_crystal_eV": {"r²SCAN": 2.5, "r²SCAN+rVV10": 2.38, "PBEsol": 2.46}, "mean_from_the_free_atom_eV": {"r²SCAN": -3.77, "r²SCAN+rVV10": -4.29, "PBEsol": -5.3, "HSE06": -2.91, "DD-PBE0": -2.97}, "r²SCAN_lowest_sites": {"cell 1": {"from_its_crystal_eV": 2.3, "film's_bonds_changed": {"broken": {"Ta–O": 6}, "made": {"Ta–O": 8}}, "neighbours_Å": "O 1.98, O 2.04, O 2.06, O 2.10, Ta 2.47, Ta 2.53, O 2.57", "guest's_Bader_charge_e": 0.7, "cell's_moment_μB": 0, "highest_filled_level": {"over_the_film's_valence_edge_eV": 2.52, "share_on_the_guest": 0.65}, "atoms_within_3.6_Å_of_the_guest_xyz": "O 1.14 -1.60 -0.22; O 1.67 1.11 0.35; O -1.39 -1.31 -0.77; O -1.31 1.47 0.74; Ta -2.44 0.25 -0.28; Ta 1.12 1.77 -1.43; O -0.01 -0.02 2.57; O -0.19 3.02 -0.88; O -1.09 -2.37 1.81; O 1.73 0.64 -2.98"}, "cell 2": {"from_its_crystal_eV": 2.72, "film's_bonds_changed": {"made": {"Ta–O": 3}}, "neighbours_Å": "O 2.05, O 2.07, O 2.09, O 2.12, Ta 2.41, O 2.47, Ta 2.55", "guest's_Bader_charge_e": 0.67, "cell's_moment_μB": 0, "highest_filled_level": {"over_the_film's_valence_edge_eV": 1.9, "share_on_the_guest": 0.61}, "atoms_within_3.6_Å_of_the_guest_xyz": "O 2.00 0.32 -0.31; O -0.11 -0.51 -2.00; O 0.22 0.79 1.92; O -2.07 0.45 0.21; Ta 0.78 2.25 0.38; O -0.29 -2.28 0.90; Ta -1.39 0.96 -1.92; O -0.87 2.64 -1.01; O 2.02 -2.01 -1.53; Ta 1.27 -3.00 -0.07"}, "cell 3": {"from_its_crystal_eV": 2.47, "film's_bonds_changed": "none", "neighbours_Å": "O 2.06, O 2.14, O 2.19, O 2.19, Ta 2.53", "guest's_Bader_charge_e": 0.46, "cell's_moment_μB": 0, "highest_filled_level": {"over_the_film's_valence_edge_eV": 2.16, "share_on_the_guest": 0.7}, "atoms_within_3.6_Å_of_the_guest_xyz": "O 0.85 -1.43 1.22; O -1.06 0.13 1.85; O 1.45 0.08 -1.64; O -1.00 1.35 -1.41; Ta -0.09 -2.52 -0.18; Ta 0.76 -0.08 2.66; O 0.14 -1.92 -2.14; O 1.15 2.68 -0.78; Ta 0.77 1.74 -2.36; Ta -2.68 -0.77 1.21; O -3.10 0.51 -0.03; O -1.69 -2.50 1.08; O 2.53 0.54 2.35; Ta -2.56 2.37 -0.72"}}}, "+1": {"mean_from_its_crystal_eV": {"r²SCAN": 1.76, "r²SCAN+rVV10": 1.65, "PBEsol": 2.03}, "mean_from_the_free_atom_eV": {"r²SCAN": -4.51, "r²SCAN+rVV10": -5.02, "PBEsol": -5.74, "HSE06": -3.94, "DD-PBE0": -3.98}, "r²SCAN_lowest_sites": {"cell 1": {"from_its_crystal_eV": 1.28, "charge_correction_in_that_eV": 0.06, "film's_bonds_changed": {"broken": {"Ta–O": 6}, "made": {"Ta–O": 8}}, "neighbours_Å": "O 1.96, O 2.02, O 2.03, O 2.11, O 2.38, Ta 2.52", "guest's_Bader_charge_e": 0.97, "cell's_moment_μB": 1.0, "guest's_Hirshfeld_moment_μB": 0.85, "highest_filled_level": {"over_the_film's_valence_edge_eV": 1.71, "share_on_the_guest": 0.62}, "lowest_empty_level": {"over_the_film's_valence_edge_eV": 3.23, "share_on_the_guest": 0.56}, "atoms_within_3.6_Å_of_the_guest_xyz": "O 1.14 -1.57 -0.27; O -1.37 -1.23 -0.84; O 1.63 1.20 0.19; O -1.33 1.51 0.64; O 0.01 0.02 2.38; Ta -2.47 0.31 -0.36; Ta 1.16 1.91 -1.59; O -1.08 -2.35 1.71; O -0.20 3.04 -0.99; O 1.68 0.64 -3.04; Ta -2.02 -2.96 0.21"}, "cell 2": {"from_its_crystal_eV": 2.12, "charge_correction_in_that_eV": 0.04, "film's_bonds_changed": "none", "neighbours_Å": "O 2.04, O 2.05, O 2.11, O 2.17, O 2.62, O 2.66", "guest's_Bader_charge_e": 0.88, "cell's_moment_μB": 1.0, "guest's_Hirshfeld_moment_μB": 0.89, "highest_filled_level": {"over_the_film's_valence_edge_eV": 2.04, "share_on_the_guest": 0.69}, "atoms_within_3.6_Å_of_the_guest_xyz": "O -1.29 1.53 0.40; O 0.40 1.06 -1.71; O 1.39 -1.25 -0.98; O -0.37 -0.76 1.99; O 1.87 1.09 1.47; O -2.04 -1.50 -0.82; Ta -1.34 0.85 2.17; Ta -0.40 -2.07 -1.72; O 0.22 -3.08 0.15; Ta -0.57 2.87 -1.08; Ta 2.04 0.22 -2.49; O 2.95 1.06 -0.87; O 0.43 -1.08 -3.18; O 1.20 3.20 -0.29; Ta -0.48 -2.79 1.98; Ta 2.23 -2.72 0.28; O 0.05 2.19 2.82; O 1.59 -2.39 2.17"}, "cell 3": {"from_its_crystal_eV": 1.89, "charge_correction_in_that_eV": 0.06, "film's_bonds_changed": {"broken": {"Ta–O": 1}, "made": {"Ta–O": 1}}, "neighbours_Å": "O 2.02, O 2.08, O 2.12, O 2.18, O 2.54", "guest's_Bader_charge_e": 0.9, "cell's_moment_μB": 1.0, "guest's_Hirshfeld_moment_μB": 0.86, "highest_filled_level": {"over_the_film's_valence_edge_eV": 1.63, "share_on_the_guest": 0.7}, "lowest_empty_level": {"over_the_film's_valence_edge_eV": 3.4, "share_on_the_guest": 0.57}, "atoms_within_3.6_Å_of_the_guest_xyz": "O 1.70 -0.33 -1.05; O 0.16 1.87 -0.91; O -2.06 -0.17 -0.46; O -0.13 -1.91 1.05; O -1.02 0.58 2.26; Ta -1.66 -2.02 -0.06; Ta 0.51 -0.98 -2.45; O 1.77 -0.71 2.48; O -0.84 -2.34 -1.93; O 0.08 0.65 -3.15; O 1.74 1.71 2.20; Ta -1.16 3.16 -0.15; O -2.44 2.35 0.94; Ta 0.53 0.69 3.48"}}}, "+2": {"mean_from_its_crystal_eV": {"r²SCAN+rVV10": 1.04, "PBEsol": 1.43}, "mean_from_the_free_atom_eV": {"r²SCAN": -5.15, "r²SCAN+rVV10": -5.63, "PBEsol": -6.34, "HSE06": -4.91, "DD-PBE0": -4.93}, "r²SCAN_lowest_sites": {"cell 1": {"charge_correction_in_that_eV": 0.26, "film's_bonds_changed": "none", "neighbours_Å": "O 2.00, O 2.08, O 2.10, O 2.15, O 2.15, O 2.17", "guest's_Bader_charge_e": 1.27, "cell's_moment_μB": 0, "highest_filled_level": {"over_the_film's_valence_edge_eV": 1.69, "share_on_the_guest": 0.71}, "atoms_within_3.6_Å_of_the_guest_xyz": "O 0.86 1.31 1.25; O -1.11 -1.41 -1.04; O 1.06 1.26 -1.30; O -0.55 -0.68 1.97; O -1.33 1.62 -0.51; O 1.38 -1.67 0.10; Ta 0.65 -1.94 -1.71; Ta 0.34 2.80 -0.04; Ta 0.64 0.64 3.03; O 1.39 -0.75 -2.85; Ta -2.44 -1.17 2.36"}, "cell 2": {"from_its_crystal_eV": 1.32, "charge_correction_in_that_eV": 0.23, "film's_bonds_changed": "none", "neighbours_Å": "O 2.05, O 2.05, O 2.09, O 2.10, O 2.14, O 2.16", "guest's_Bader_charge_e": 1.22, "cell's_moment_μB": 0, "highest_filled_level": {"over_the_film's_valence_edge_eV": 1.18, "share_on_the_guest": 0.65}}, "cell 3": {"from_its_crystal_eV": 0.99, "charge_correction_in_that_eV": 0.13, "film's_bonds_changed": {"broken": {"Ta–O": 3}, "made": {"Ta–O": 3}}, "neighbours_Å": "O 2.04, O 2.05, O 2.10, O 2.10, O 2.11, O 2.41", "guest's_Bader_charge_e": 1.2, "cell's_moment_μB": 0, "highest_filled_level": {"over_the_film's_valence_edge_eV": 1.74, "share_on_the_guest": 0.7}, "atoms_within_3.6_Å_of_the_guest_xyz": "O 0.85 0.66 -1.73; O 0.09 1.85 0.87; O -0.55 -0.43 1.98; O 1.82 0.04 1.04; O -1.89 0.35 -0.87; O -0.12 -2.19 -1.00; Ta 1.23 -1.72 1.67; Ta -0.93 0.69 -2.67; Ta -1.10 1.65 2.44; O -2.62 1.37 1.46; Ta 2.06 2.04 1.60; O 2.35 -1.37 -2.02; Ta 2.87 0.41 -1.76; O 2.09 -2.67 0.35; O 2.85 2.09 -0.24; O -1.62 -1.16 -2.99"}}}, "+3": {"mean_from_its_crystal_eV": {"r²SCAN": 0.98, "r²SCAN+rVV10": 0.9}, "mean_from_the_free_atom_eV": {"r²SCAN": -5.29, "r²SCAN+rVV10": -5.77, "PBEsol": -6.35, "HSE06": -5.18, "DD-PBE0": -5.19}, "r²SCAN_lowest_sites": {"cell 1": {"from_its_crystal_eV": 1.08, "charge_correction_in_that_eV": 0.58, "film's_bonds_changed": "none", "neighbours_Å": "O 1.98, O 2.04, O 2.04, O 2.08, O 2.09, O 2.20", "guest's_Bader_charge_e": 1.59, "cell's_moment_μB": 1.0, "guest's_Hirshfeld_moment_μB": 0.82, "highest_filled_level": {"over_the_film's_valence_edge_eV": 0.94, "share_on_the_guest": 0.67}, "lowest_empty_level": {"over_the_film's_valence_edge_eV": 2.01, "share_on_the_guest": 0.69}}, "cell 2": {"charge_correction_in_that_eV": 0.27, "film's_bonds_changed": {"broken": {"Ta–O": 4}, "made": {"Ta–O": 5}}, "neighbours_Å": "O 1.96, O 1.99, O 2.02, O 2.12, O 2.12, O 2.17", "guest's_Bader_charge_e": 1.53, "cell's_moment_μB": 1.0, "guest's_Hirshfeld_moment_μB": 0.77, "highest_filled_level": {"over_the_film's_valence_edge_eV": 1.33, "share_on_the_guest": 0.66}, "lowest_empty_level": {"over_the_film's_valence_edge_eV": 2.37, "share_on_the_guest": 0.64}, "atoms_within_3.6_Å_of_the_guest_xyz": "O 0.21 1.01 -1.67; O -1.46 -1.09 -0.80; O -1.23 1.54 0.46; O -0.50 -0.95 1.83; O 1.05 -1.34 -1.27; O 1.57 0.97 1.15; Ta -1.44 0.67 2.19; Ta -0.90 -1.65 -2.46; O 2.78 1.05 -1.14; Ta -0.72 2.88 -1.19; Ta 1.86 -2.77 -0.04; O 0.05 -3.41 0.20; Ta 1.96 0.25 -2.80; O 1.06 3.23 -0.47; O 3.19 -1.43 0.28; Ta 3.43 0.37 0.64; O 1.47 -2.50 1.98; O -0.12 2.15 2.79"}, "cell 3": {"from_its_crystal_eV": 0.8, "charge_correction_in_that_eV": 0.33, "film's_bonds_changed": {"broken": {"Ta–O": 3}, "made": {"Ta–O": 3}}, "neighbours_Å": "O 1.95, O 1.98, O 2.04, O 2.10, O 2.10, O 2.32", "guest's_Bader_charge_e": 1.53, "cell's_moment_μB": 1.0, "guest's_Hirshfeld_moment_μB": 0.78, "highest_filled_level": {"over_the_film's_valence_edge_eV": 1.12, "share_on_the_guest": 0.67}, "lowest_empty_level": {"over_the_film's_valence_edge_eV": 2.2, "share_on_the_guest": 0.67}, "atoms_within_3.6_Å_of_the_guest_xyz": "O 0.77 0.65 -1.67; O 0.07 1.79 0.85; O -0.54 -0.51 1.91; O 1.82 0.00 1.04; O -1.84 0.41 -0.91; O -0.17 -2.10 -0.97; Ta 1.26 -1.74 1.76; Ta -1.03 0.71 -2.77; Ta -1.10 1.69 2.47; O -2.57 1.33 1.46; Ta 2.07 2.03 1.62; O 2.31 -1.36 -1.98; Ta 2.84 0.41 -1.74; O 2.04 -2.67 0.38; O 2.83 2.08 -0.24"}}}, "+4": {"mean_from_its_crystal_eV": {"r²SCAN+rVV10": 1.33, "PBEsol": 1.88}, "mean_from_the_free_atom_eV": {"r²SCAN": -4.86, "r²SCAN+rVV10": -5.34, "PBEsol": -5.88, "HSE06": -4.74, "DD-PBE0": -4.75}, "r²SCAN_lowest_sites": {"cell 1": {"charge_correction_in_that_eV": 0.73, "film's_bonds_changed": {"made": {"Ta–O": 1}}, "neighbours_Å": "O 1.85, O 1.98, O 1.98, O 2.01, O 2.07, O 2.13", "guest's_Bader_charge_e": 1.87, "cell's_moment_μB": 2.0, "guest's_Hirshfeld_moment_μB": 1.41, "highest_filled_level": {"over_the_film's_valence_edge_eV": 0.46, "share_on_the_guest": 0.62}, "lowest_empty_level": {"over_the_film's_valence_edge_eV": 1.49, "share_on_the_guest": 0.61}, "atoms_within_3.6_Å_of_the_guest_xyz": "O -1.62 0.53 0.74; O 1.73 -0.86 -0.44; O -1.10 -1.43 -0.82; O 0.03 -1.32 1.52; O -0.09 1.09 -1.76; O 1.21 1.04 1.41; Ta 2.19 -0.89 1.67; Ta -1.25 -0.58 -2.66; Ta -1.65 -0.71 2.55; O 0.49 -1.30 -2.89; O -2.63 0.55 -1.90; O -0.89 2.69 1.79; Ta 1.89 -2.13 -1.88; Ta -1.17 -3.21 0.16; O 0.54 -3.34 -0.94; O -2.57 -2.06 1.30"}, "cell 2": {"from_its_crystal_eV": 1.41, "charge_correction_in_that_eV": 0.6, "film's_bonds_changed": {"broken": {"Ta–O": 4}, "made": {"Ta–O": 6}}, "neighbours_Å": "O 1.93, O 1.94, O 1.95, O 2.08, O 2.08, O 2.14", "guest's_Bader_charge_e": 1.83, "cell's_moment_μB": 2.0, "guest's_Hirshfeld_moment_μB": 1.43, "highest_filled_level": {"over_the_film's_valence_edge_eV": 0.55, "share_on_the_guest": 0.61}, "lowest_empty_level": {"over_the_film's_valence_edge_eV": 1.63, "share_on_the_guest": 0.64}}, "cell 3": {"from_its_crystal_eV": 1.23, "charge_correction_in_that_eV": 0.56, "film's_bonds_changed": {"broken": {"Ta–O": 5}, "made": {"Ta–O": 5}}, "neighbours_Å": "O 1.90, O 1.91, O 1.96, O 2.06, O 2.09, O 2.38", "guest's_Bader_charge_e": 1.85, "cell's_moment_μB": 2.0, "guest's_Hirshfeld_moment_μB": 1.39, "highest_filled_level": {"over_the_film's_valence_edge_eV": 0.49, "share_on_the_guest": 0.63}, "lowest_empty_level": {"over_the_film's_valence_edge_eV": 1.63, "share_on_the_guest": 0.6}, "atoms_within_3.6_Å_of_the_guest_xyz": "O -0.83 -0.35 1.67; O 0.77 0.55 -1.66; O 0.09 1.81 0.74; O -1.75 0.44 -1.00; O 1.75 -0.09 1.14; O -0.15 -2.14 -1.03; Ta 1.49 -1.87 1.98; Ta -1.12 1.77 2.37; Ta -1.05 0.70 -2.93; Ta 2.07 2.06 1.54; O -2.62 1.57 1.33; O 2.36 -1.35 -1.98; O 2.07 -2.67 0.40; Ta 2.89 0.44 -1.81; O 2.81 2.08 -0.33"}}}}, "doubts": ["Some of these results are doubtful; see the notes after them."], "notes_on_the_results": {"doubts": ["At charge −1 in cell 1, the charge may only just stay at the guest, as it didn't in the search's first look, which can have been at another site.", "At charge −1 in cell 1, the film ends 0.21 eV lower in r²SCAN once the guest is taken out again, and that gain isn't counted."]}, "run_times": ["the guest's starting places, by geometry alone, 3 runs: 8 to 10 s each on 4 vCPUs (AMD EPYC).", "relaxations with a learned potential, and not DFT, 36 runs (106 atoms): 6 to 20 s each on one shared H100.", "relaxations at each charge, in r²SCAN at the searches' cutoff, in our DFT code, 3 runs (106 atoms): 313 to 408 s each on one H200.", "relaxations at each charge, in r²SCAN at the searches' cutoff, in our DFT code, 20 runs (106 atoms): 844 to 4,690 s each on 4 vCPUs (AMD EPYC, AMD EPYC 9755).", "relaxations of the film with the guest taken out, in r²SCAN at the searches' cutoff, in our DFT code, 4 runs (105 atoms): 225 to 612 s each on 4 vCPUs (AMD EPYC, AMD EPYC 9755).", "single points in r²SCAN, with the search for lower states, in our DFT code, 4 runs (105 atoms): 248 to 458 s each on 8 vCPUs (AMD EPYC, AMD EPYC 9755).", "single points in r²SCAN, then r²SCAN+rVV10, then PBEsol, with the search for lower states, in our DFT code, 21 runs (105 to 106 atoms): 105 to 997 s each on 8 vCPUs (AMD EPYC, AMD EPYC 9755, Intel Xeon).", "single points in HSE06, then DD-PBE0, with the search for lower states, in our DFT code, 20 runs (105 to 106 atoms): 15 to 54 s each on one H200.", "single points in HSE06, then DD-PBE0, with the search for lower states, in our DFT code (106 atoms): 32 s on one H100.", "the free atom in r²SCAN, in our DFT code (1 atoms): 29 s on 8 vCPUs (AMD EPYC).", "the free atom in r²SCAN+rVV10, in our DFT code (1 atoms): 34 s on 8 vCPUs (AMD EPYC).", "the free atom in PBEsol, in our DFT code (1 atoms): 9 s on 8 vCPUs (AMD EPYC).", "the free atom in HSE06, in our DFT code (1 atoms): 70 s on 8 vCPUs (AMD EPYC).", "the free atom in DD-PBE0, in our DFT code (1 atoms): 77 s on 8 vCPUs (AMD EPYC).", "the guest's own crystal, relaxed in r²SCAN, in our DFT code (2 atoms): 16 s on 8 vCPUs (AMD EPYC).", "the guest's own crystal, relaxed in r²SCAN+rVV10, in our DFT code (2 atoms): 17 s on 8 vCPUs (AMD EPYC).", "the guest's own crystal, relaxed in PBEsol, in our DFT code (2 atoms): 9 s on 8 vCPUs (AMD EPYC)."]}